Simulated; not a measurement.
{"material": "amorphous SiO₂/largely crystalline HfO₂ with an oxide layer of 75% Pb and 25% Sm", "family": "dipole layers between amorphous silica and largely crystalline hafnia", "design": {"dopant": "Pb", "codopant": "Sm", "share": 25}, "added_cations_1e14_per_cm2": {"Pb": 5.44, "Sm": 1.81}, "method": "Learned potentials made this structure. NEP89 quenched the two films, and PET-MAD relaxed them, and then, with every mass set to 25 u, melted the middle of the stack at 5000 K, held it at 3200 K for 4.5 ps, cooled it to 1400 K in 9 ps and then to 100 K, and relaxed it. r²SCAN in our DFT code at 500 eV (PAW, Γ point, dipole correction) then relaxed it for up to 12 steps, towards 0.12 eV/Å. Atoms tagged 0 stayed where the potentials put them, and those tagged 2 moved as one body. The undoped stacks' and crystalline oxides' values were calculated beforehand in our DFT code, with the same PAW files. A threshold shift is the vacuum step of a blank, which is the same stack with a layer of HfO₂, less this stack's. The learned potential is poor for open 4f shells, so it melted Y in place of Sm, and only the DFT relaxation tells the two apart. There Sm is trivalent, with its 4f electrons held in the core, so their levels are left out of the gap.", "check_against_measurements": "This method missed its check: for six elements, differences between mean shifts were 0.32 V off, where 0.25 was allowed and predicting no change gives 0.44. That supports a large change's direction, and not its size. The other quantities are unchecked. No measured shift was compared for Pb. No measured shift was compared for Sm.", "limits": "There is no silicon channel, gate metal or fixed charge, and the layer was put at the interface by hand. The potentials have no explicit long-range electrostatics. PET-MAD's energies favour large dipoles more than r²SCAN's do, so it probably exaggerates differences between layers. The slab's free faces can set its gap. The melt's height is fixed by an assumed volume for each oxide, which the added thickness mostly repeats.", "note": "This is one small glass. Its step scatters from glass to glass by 0.6 to 1.2 V, depending on the layer, so only the mean of many is a prediction. A state's shares are as our DFT code divides it among the atoms, and another division would give other shares.", "caution": "Some of these results are doubtful; see the notes after them.", "zero_of_the_shifts": "The blank only adds HfO₂ to HfO₂, which should shift nothing, yet its vacuum step lies 0.26 ± 0.05 V from that of the stack with no layer, for an unknown cause. So the zero of these shifts is unsure by about that much, and those from the blank were mostly more negative than the measured ones.", "threshold_shift_of_all_cells_V": {"mean": -0.701, "standard_error": 0.072, "cells": 126, "mean_from_the_stack_with_no_layer": -0.436}, "r2SCAN": {"vacuum_step_hafnia_less_silica_eV": -1.789, "slab_gap_eV": 3.71, "highest_filled_state_shares": {"O": 0.85, "Si": 0.01, "Hf": 0.01, "Sm": 0.01, "Pb": 0.11}, "lowest_empty_state_shares": {"O": 0.37, "Si": 0.01, "Hf": 0.03, "Sm": 0.02, "Pb": 0.57}, "threshold_shift_V": 0.499, "largest_force_left_eV_per_angstrom": 0.087, "dopants": {"Pb": {"effective_coordination_number": 2.8, "oxygen_bond_angstrom": 2.295, "share_of_its_oxygens_on_Si": 0.43, "share_of_its_oxygens_on_Hf": 0.57}, "Sm": {"effective_coordination_number": 5.29, "oxygen_bond_angstrom": 2.312, "share_of_its_oxygens_on_Si": 0.5, "share_of_its_oxygens_on_Hf": 0.3}}, "Si_O_Si_bridges": 42, "oxygens_on_one_Si": 12, "O_O_bonds": 0}, "structure_from_the_learned_potentials": {"cell_angstrom": [10.5, 10.5, 30.0], "elements": "O Si O Si O O O Si Si Si Si O O O O O O O Si O O O O O O O O Si Si O O O Si Si Si Si O O O O O Si O Si Si O O Si O O O Si Si Si O O Si O O O O O O O O O O Si Si O O Si O O O Hf Hf O O O O Hf Hf O O Hf O O O Hf Hf O Hf O O O O O O Hf Hf Hf O Hf Hf O O O O O O O O O Hf Hf Hf O O O O Hf Hf O O O Hf O O Hf O Hf Hf O Hf O O O O Hf O O O O O O O Sm O Sm O O Pb Pb Pb Pb O O Pb Pb O", "tags": "00011100100010000111001100100010110000110000111000011111110011111011111012211122112222122111112111222211121111111112222122222211112121212212222211111111111111111", "positions_angstrom": [[5.39, 8.342, 5.984], [2.246, 3.444, 6.068], [2.34, 6.485, 8.052], [1.765, 8.854, 11.771], [0.427, 8.196, 12.426], [2.969, 2.237, 15.178], [1.194, 2.421, 5.35], [0.856, 8.887, 6.566], [7.634, 5.827, 9.709], [4.861, 2.137, 6.682], [2.404, 6.354, 6.423], [0.125, 1.775, 7.675], [9.169, 8.99, 10.608], [1.341, 10.381, 6.129], [5.27, 7.155, 8.299], [6.27, 3.005, 6.694], [5.158, 4.375, 8.542], [3.39, 3.674, 10.307], [0.648, 1.254, 11.076], [5.458, 7.285, 12.935], [3.773, 2.955, 5.775], [7.704, 4.504, 8.578], [5.063, 0.21, 11.853], [3.83, 6.03, 11.238], [3.962, 6.274, 6.054], [1.108, 8.76, 8.164], [2.222, 8.06, 10.41], [6.443, 4.4, 7.547], [5.823, 9.786, 6.597], [7.312, 9.922, 6.008], [7.15, 0.103, 10.204], [1.628, 7.661, 5.828], [5.245, 6.743, 11.426], [7.897, 0.552, 13.505], [0.986, 2.712, 8.655], [5.941, 8.342, 9.155], [6.418, 5.698, 6.555], [5.719, 9.681, 8.226], [1.385, 10.362, 11.418], [9.001, 9.967, 13.014], [4.353, 1.982, 8.233], [0.433, 1.247, 6.172], [5.031, 0.62, 6.124], [8.786, 10.09, 6.561], [9.34, 8.575, 12.201], [5.697, 2.399, 10.403], [2.953, 8.832, 12.866], [1.553, 7.498, 9.065], [9.752, 8.802, 6.298], [9.444, 0.815, 5.709], [1.853, 4.984, 5.732], [2.884, 4.717, 11.467], [0.064, 5.245, 10.166], [2.228, 2.233, 16.598], [0.557, 2.196, 12.342], [8.968, 5.413, 10.643], [6.243, 1.076, 11.168], [8.419, 1.545, 14.62], [0.121, 3.906, 9.302], [8.699, 10.322, 8.177], [7.447, 7.413, 9.224], [5.306, 8.218, 10.63], [6.409, 5.732, 10.827], [0.216, 6.643, 9.391], [1.567, 1.828, 9.851], [2.088, 3.343, 7.666], [1.285, 5.148, 11.231], [8.723, 10.344, 9.811], [4.602, 3.098, 9.413], [9.678, 1.014, 10.371], [7.289, 1.528, 12.33], [5.295, 6.881, 6.697], [0.646, 2.361, 16.217], [7.806, 0.525, 24.646], [7.478, 9.275, 22.832], [4.998, 5.675, 20.393], [7.468, 0.575, 19.198], [8.484, 7.358, 12.765], [10.247, 0.53, 24.595], [4.949, 9.281, 22.636], [0.712, 9.269, 18.897], [2.059, 4.185, 19.305], [1.115, 4.025, 23.121], [2.555, 4.024, 24.648], [4.996, 7.529, 24.594], [8.952, 5.775, 24.221], [8.867, 0.542, 20.756], [7.806, 4.025, 24.65], [2.228, 2.275, 22.834], [10.05, 2.252, 20.487], [4.918, 9.226, 13.182], [0.863, 4.066, 21.01], [7.446, 3.975, 18.888], [6.177, 0.541, 20.974], [2.556, 0.524, 24.647], [2.762, 3.51, 17.531], [5.896, 9.644, 18.778], [0.859, 0.474, 20.981], [7.478, 2.276, 22.834], [3.7, 5.774, 24.222], [3.701, 9.273, 24.221], [6.365, 4.026, 23.123], [3.269, 6.042, 19.322], [10.006, 5.88, 20.601], [9.826, 9.185, 20.462], [2.228, 9.275, 22.833], [1.504, 5.151, 15.487], [5.634, 7.54, 20.9], [2.327, 7.625, 16.968], [8.902, 4.187, 20.278], [3.166, 8.954, 19.588], [6.188, 4.03, 21.015], [6.179, 2.343, 18.931], [6.178, 5.501, 18.839], [4.989, 2.322, 20.571], [1.115, 0.525, 23.122], [8.952, 2.275, 24.223], [10.247, 4.03, 24.592], [10.201, 2.282, 22.637], [8.838, 7.416, 20.551], [7.806, 7.525, 24.647], [1.116, 7.525, 23.119], [8.951, 9.275, 24.222], [2.556, 7.523, 24.646], [10.2, 9.284, 22.636], [10.199, 5.784, 22.636], [4.906, 9.386, 20.45], [0.916, 7.514, 20.922], [8.571, 9.404, 18.854], [1.895, 7.526, 18.91], [2.228, 5.774, 22.833], [2.034, 0.316, 19.309], [6.365, 7.525, 23.122], [3.702, 0.805, 20.292], [6.365, 0.524, 23.121], [9.724, 4.493, 14.271], [7.478, 5.774, 22.835], [10.247, 7.53, 24.592], [0.68, 5.747, 18.879], [3.701, 2.274, 24.223], [4.95, 2.281, 22.639], [4.996, 4.029, 24.594], [4.997, 0.526, 24.594], [4.949, 5.784, 22.638], [2.522, 0.782, 17.366], [1.134, 2.268, 19.201], [8.279, 4.182, 17.121], [1.261, 3.367, 13.995], [2.968, 4.193, 12.951], [9.021, 2.208, 16.506], [6.605, 10.188, 14.084], [8.823, 2.116, 18.798], [2.161, 9.472, 15.517], [10.007, 5.836, 15.93], [8.005, 5.209, 13.043], [5.472, 1.049, 15.673], [4.318, 9.618, 15.104], [7.435, 0.523, 17.065], [7.26, 8.741, 17.205], [3.418, 5.677, 16.114], [3.687, 3.828, 20.4]]}, "structure_after_r2SCAN": {"cell_angstrom": [10.5, 10.5, 30.0], "elements": "O Si O Si O O O Si Si Si Si O O O O O O O Si O O O O O O O O Si Si O O O Si Si Si Si O O O O O Si O Si Si O O Si O O O Si Si Si O O Si O O O O O O O O O O Si Si O O Si O O O Hf Hf O O O O Hf Hf O O Hf O O O Hf Hf O Hf O O O O O O Hf Hf Hf O Hf Hf O O O O O O O O O Hf Hf Hf O O O O Hf Hf O O O Hf O O Hf O Hf Hf O Hf O O O O Hf O O O O O O O Sm O Sm O O Pb Pb Pb Pb O O Pb Pb O", "tags": "00011100100010000111001100100010110000110000111000011111110011111011111012211122112222122111112111222211121111111112222122222211112121212212222211111111111111111", "positions_angstrom": [[5.39, 8.342, 5.984], [2.246, 3.444, 6.068], [2.34, 6.485, 8.052], [1.819, 8.856, 11.758], [0.492, 8.158, 12.39], [3.217, 2.394, 15.09], [1.194, 2.421, 5.35], [0.856, 8.887, 6.566], [7.648, 5.82, 9.711], [4.861, 2.137, 6.682], [2.404, 6.354, 6.423], [0.125, 1.775, 7.675], [9.203, 8.932, 10.579], [1.341, 10.381, 6.129], [5.27, 7.155, 8.299], [6.27, 3.005, 6.694], [5.158, 4.375, 8.542], [3.41, 3.657, 10.304], [0.667, 1.237, 11.061], [5.474, 7.26, 12.938], [3.773, 2.955, 5.775], [7.704, 4.504, 8.578], [5.088, 0.248, 11.828], [3.847, 6.071, 11.127], [3.962, 6.274, 6.054], [1.108, 8.76, 8.164], [2.256, 8.084, 10.382], [6.443, 4.4, 7.547], [5.823, 9.786, 6.597], [7.312, 9.922, 6.008], [7.17, 0.043, 10.205], [1.628, 7.661, 5.828], [5.265, 6.745, 11.419], [7.997, 0.555, 13.409], [0.986, 2.712, 8.655], [5.941, 8.342, 9.155], [6.418, 5.698, 6.555], [5.719, 9.681, 8.226], [1.429, 10.371, 11.449], [9.106, 9.966, 12.941], [4.353, 1.982, 8.233], [0.433, 1.247, 6.172], [5.031, 0.62, 6.124], [8.786, 10.09, 6.561], [9.41, 8.548, 12.174], [5.749, 2.398, 10.36], [3.02, 8.821, 12.839], [1.553, 7.498, 9.065], [9.752, 8.802, 6.298], [9.444, 0.815, 5.709], [1.853, 4.984, 5.732], [2.948, 4.746, 11.431], [0.083, 5.225, 10.193], [2.465, 2.413, 16.505], [0.551, 2.224, 12.289], [8.982, 5.401, 10.65], [6.285, 1.075, 11.129], [8.544, 1.56, 14.49], [0.121, 3.906, 9.302], [8.699, 10.322, 8.177], [7.448, 7.401, 9.225], [5.342, 8.229, 10.647], [6.44, 5.729, 10.85], [0.245, 6.628, 9.438], [1.578, 1.814, 9.833], [2.088, 3.343, 7.666], [1.304, 5.088, 11.274], [8.747, 10.302, 9.804], [4.621, 3.09, 9.404], [9.703, 0.965, 10.366], [7.361, 1.537, 12.252], [5.295, 6.881, 6.697], [0.881, 2.478, 16.112], [8.045, 0.756, 24.524], [7.717, 9.506, 22.711], [5.212, 5.91, 20.278], [7.698, 0.812, 19.058], [8.567, 7.343, 12.8], [10.486, 0.76, 24.473], [5.188, 9.512, 22.514], [0.954, 9.496, 18.772], [2.294, 4.419, 19.173], [1.354, 4.256, 22.999], [2.794, 4.254, 24.526], [5.235, 7.76, 24.473], [9.19, 6.006, 24.099], [9.11, 0.782, 20.622], [8.045, 4.256, 24.528], [2.467, 2.506, 22.712], [10.28, 2.493, 20.354], [4.987, 9.256, 13.136], [1.122, 4.307, 20.883], [7.662, 4.223, 18.864], [6.426, 0.772, 20.851], [2.795, 0.755, 24.526], [2.946, 3.743, 17.38], [6.14, 9.845, 18.669], [1.099, 0.696, 20.87], [7.717, 2.507, 22.712], [3.939, 6.005, 24.1], [3.94, 9.504, 24.099], [6.604, 4.257, 23.001], [3.479, 6.275, 19.24], [10.256, 6.116, 20.478], [10.06, 9.427, 20.325], [2.467, 9.506, 22.711], [1.54, 5.409, 15.316], [5.87, 7.767, 20.797], [2.541, 7.825, 16.839], [9.142, 4.42, 20.234], [3.407, 9.171, 19.466], [6.429, 4.254, 20.896], [6.393, 2.585, 18.81], [6.379, 5.742, 18.744], [5.222, 2.541, 20.448], [1.353, 0.756, 23.0], [9.191, 2.506, 24.101], [10.486, 4.261, 24.47], [10.44, 2.513, 22.515], [9.086, 7.648, 20.431], [8.045, 7.756, 24.525], [1.354, 7.756, 22.998], [9.19, 9.506, 24.1], [2.794, 7.754, 24.524], [10.438, 9.515, 22.514], [10.438, 6.014, 22.514], [5.147, 9.612, 20.327], [1.163, 7.736, 20.8], [8.817, 9.646, 18.715], [2.129, 7.748, 18.788], [2.467, 6.004, 22.711], [2.279, 0.527, 19.219], [6.604, 7.756, 23.0], [3.946, 1.015, 20.198], [6.604, 0.755, 22.999], [9.642, 4.435, 14.474], [7.717, 6.005, 22.713], [10.486, 7.761, 24.47], [0.906, 5.974, 18.738], [3.94, 2.505, 24.101], [5.189, 2.511, 22.517], [5.235, 4.26, 24.472], [5.235, 0.757, 24.472], [5.188, 6.014, 22.516], [2.796, 0.988, 17.286], [1.368, 2.486, 19.091], [8.526, 4.584, 17.144], [1.332, 3.483, 13.913], [3.15, 4.296, 12.928], [9.174, 2.564, 16.289], [6.717, 10.171, 13.977], [9.023, 2.394, 18.686], [2.253, 9.659, 15.472], [10.046, 6.097, 15.865], [8.018, 5.209, 13.062], [5.592, 1.228, 15.487], [4.392, 9.799, 15.001], [7.594, 0.754, 16.956], [7.494, 8.977, 17.061], [3.506, 5.881, 15.809], [3.929, 4.04, 20.244]]}, "notes_on_the_results": {"known_limit": "Where our DFT code holds a lanthanide's 4f shell in the core, it uses pslibrary's PAW files with an added f projector. That projector was set by agreement with VASP, so a repeat in VASP isn't wholly independent. "}, "run_times": ["melt and quench of 2 cells with the learned potential PET-MAD, 64 runs (161 atoms): 2,015 to 6,331 s each on 4 vCPUs (AMD EPYC, Intel Xeon).", "r²SCAN relaxation in our DFT code, 127 runs (161 atoms): 126 to 974 s each on 16 vCPUs (AMD EPYC, Intel Xeon).", "HSE06 single point in our DFT code, 4 runs (161 atoms): 677 to 1,255 s each on 16 vCPUs (AMD EPYC, Intel Xeon)."]}